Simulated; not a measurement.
{"series": "surface segregation, as the face changes (dopant: Sb; crystal: Ge; cover: Cl)", "what_changes": "the face", "about": "These values are gathered from the members' own records, and the series may have further members that aren't given here. A pair of members is compared in the methods that have both. The methods disagree on it if two put it in opposite orders, each by more than any stated margin, and it's otherwise too close to tell if one is within that margin. Signs are counted likewise. A percentage is null where the mean size is within the margin. Agreement between methods doesn't show that they're right.", "quantities": [{"quantity": "the segregation energy from a deep layer to the lowest site in the outermost layer of the atoms that it replaces, with any cover left in place, in eV", "methods_and_checks": ["Plane-wave PAW DFT on slabs in the DFT code, with no zero-point terms. The structures were relaxed with r²SCAN+rVV10, and any other method is a single point on those. This sort of step missed our check against measurements. Against 6 measured segregation enthalpies on Si(001) and Ge(001), r²SCAN+rVV10 was off by 0.29 eV on average (53% of their mean size), and too low in 4. On the same structures the error was 0.30 eV (53%) in HSE06-D3(BJ), 0.26 eV (47%) in rev-vdW-DF2, 0.28 eV (51%) in RPBE. Of 9 differences over 0.3 eV between those cases, r²SCAN+rVV10 had the right sign in 8, and was off by 0.39 eV (72%) on average. The references are all one laboratory's, from growth that may not have reached equilibrium, and no compound was checked. RPBE has no dispersion term, so can put a state that dispersion binds, as it does a large adsorbed molecule, far too high. The methods' agreement is therefore also counted without it. "], "members": [{"member": "(001)-2×1, in a cell of four dimers", "note": "The program warned of one of its states in HSE06-D3(BJ) and rev-vdW-DF2.", "r²SCAN+rVV10": -0.3, "HSE06-D3(BJ)": -0.26, "rev-vdW-DF2": -0.06, "RPBE": 0.16}, {"member": "(110)", "note": "On a finer k-mesh, r²SCAN+rVV10 gives -0.51 eV. The program warned of one of its states in HSE06-D3(BJ).", "r²SCAN+rVV10": -0.58, "HSE06-D3(BJ)": -0.57, "rev-vdW-DF2": -0.42, "RPBE": -0.44}], "agreement": {"margin": 0.03, "all methods but RPBE": {"on_each_member's_sign": {"agree": 2, "disagree": 0}, "on_each_pair's_order": {"agree": 1, "disagree": 0}}, "all methods": {"on_each_member's_sign": {"agree": 1, "disagree": 1}, "on_each_pair's_order": {"agree": 1, "disagree": 0}}, "HSE06-D3(BJ) against r²SCAN+rVV10": {"on_each_member's_sign": {"agree": 2, "disagree": 0}, "on_each_pair's_order": {"agree": 1, "disagree": 0}, "mean_difference": 0.025, "mean_absolute_difference_as_percent_of_the_mean_size": 5.7, "mean_absolute_difference_in_changes_between_members_as_percent_of_their_mean_size": 10.7}, "rev-vdW-DF2 against r²SCAN+rVV10": {"on_each_member's_sign": {"agree": 2, "disagree": 0}, "on_each_pair's_order": {"agree": 1, "disagree": 0}, "mean_difference": 0.2, "mean_absolute_difference_as_percent_of_the_mean_size": 45.5, "mean_absolute_difference_in_changes_between_members_as_percent_of_their_mean_size": 28.6}, "RPBE against r²SCAN+rVV10": {"on_each_member's_sign": {"agree": 1, "disagree": 1}, "on_each_pair's_order": {"agree": 1, "disagree": 0}, "mean_difference": 0.3, "mean_absolute_difference_as_percent_of_the_mean_size": 68.2, "mean_absolute_difference_in_changes_between_members_as_percent_of_their_mean_size": 114.3}}}, {"quantity": "the segregation energy from a deep layer to the lowest site in the second outermost layer of the atoms that it replaces, with any cover left in place, in eV", "methods_and_checks": ["Plane-wave PAW DFT on slabs in the DFT code, with no zero-point terms. The structures were relaxed with r²SCAN+rVV10, and any other method is a single point on those. This sort of step missed our check against measurements. Against 6 measured segregation enthalpies on Si(001) and Ge(001), r²SCAN+rVV10 was off by 0.29 eV on average (53% of their mean size), and too low in 4. On the same structures the error was 0.30 eV (53%) in HSE06-D3(BJ), 0.26 eV (47%) in rev-vdW-DF2, 0.28 eV (51%) in RPBE. Of 9 differences over 0.3 eV between those cases, r²SCAN+rVV10 had the right sign in 8, and was off by 0.39 eV (72%) on average. The references are all one laboratory's, from growth that may not have reached equilibrium, and no compound was checked. RPBE has no dispersion term, so can put a state that dispersion binds, as it does a large adsorbed molecule, far too high. The methods' agreement is therefore also counted without it. "], "members": [{"member": "(001)-2×1, in a cell of four dimers", "note": "The program warned of one of its states in HSE06-D3(BJ).", "r²SCAN+rVV10": -0.2, "HSE06-D3(BJ)": -0.16, "rev-vdW-DF2": -0.2, "RPBE": -0.19}, {"member": "(110)", "note": "On a finer k-mesh, r²SCAN+rVV10 gives -0.36 eV. The program warned of one of its states in HSE06-D3(BJ).", "r²SCAN+rVV10": -0.44, "HSE06-D3(BJ)": -0.45, "rev-vdW-DF2": -0.37, "RPBE": -0.39}], "agreement": {"margin": 0.03, "all methods but RPBE": {"on_each_member's_sign": {"agree": 2, "disagree": 0}, "on_each_pair's_order": {"agree": 1, "disagree": 0}}, "all methods": {"on_each_member's_sign": {"agree": 2, "disagree": 0}, "on_each_pair's_order": {"agree": 1, "disagree": 0}}, "HSE06-D3(BJ) against r²SCAN+rVV10": {"on_each_member's_sign": {"agree": 2, "disagree": 0}, "on_each_pair's_order": {"agree": 1, "disagree": 0}, "mean_difference": 0.015, "mean_absolute_difference_as_percent_of_the_mean_size": 7.8, "mean_absolute_difference_in_changes_between_members_as_percent_of_their_mean_size": 20.8}, "rev-vdW-DF2 against r²SCAN+rVV10": {"on_each_member's_sign": {"agree": 2, "disagree": 0}, "on_each_pair's_order": {"agree": 1, "disagree": 0}, "mean_difference": 0.035, "mean_absolute_difference_as_percent_of_the_mean_size": 10.9, "mean_absolute_difference_in_changes_between_members_as_percent_of_their_mean_size": 29.2}, "RPBE against r²SCAN+rVV10": {"on_each_member's_sign": {"agree": 2, "disagree": 0}, "on_each_pair's_order": {"agree": 1, "disagree": 0}, "mean_difference": 0.03, "mean_absolute_difference_as_percent_of_the_mean_size": 9.4, "mean_absolute_difference_in_changes_between_members_as_percent_of_their_mean_size": 16.7}}}, {"quantity": "the segregation energy from a deep layer to a bare top site, whose covering atom goes to the gas as half a molecule, in eV", "methods_and_checks": ["Plane-wave PAW DFT on slabs in the DFT code, with no zero-point terms. The structures were relaxed with r²SCAN+rVV10, and any other method is a single point on those. This sort of step missed our check against measurements. Against 6 measured segregation enthalpies on Si(001) and Ge(001), r²SCAN+rVV10 was off by 0.29 eV on average (53% of their mean size), and too low in 4. On the same structures the error was 0.30 eV (53%) in HSE06-D3(BJ), 0.26 eV (47%) in rev-vdW-DF2, 0.28 eV (51%) in RPBE. Of 9 differences over 0.3 eV between those cases, r²SCAN+rVV10 had the right sign in 8, and was off by 0.39 eV (72%) on average. The references are all one laboratory's, from growth that may not have reached equilibrium, and no compound was checked. RPBE has no dispersion term, so can put a state that dispersion binds, as it does a large adsorbed molecule, far too high. The methods' agreement is therefore also counted without it. "], "members": [{"member": "(001)-2×1, in a cell of four dimers", "note": "The program warned of one of its states in HSE06-D3(BJ).", "r²SCAN+rVV10": 0.09, "HSE06-D3(BJ)": 0.04, "rev-vdW-DF2": 0.22, "RPBE": -0.06}, {"member": "(110)", "note": "On a finer k-mesh, r²SCAN+rVV10 gives -0.17 eV. The program warned of one of its states in HSE06-D3(BJ).", "r²SCAN+rVV10": -0.24, "HSE06-D3(BJ)": -0.4, "rev-vdW-DF2": -0.1, "RPBE": -0.47}], "agreement": {"margin": 0.03, "all methods but RPBE": {"on_each_member's_sign": {"agree": 2, "disagree": 0}, "on_each_pair's_order": {"agree": 1, "disagree": 0}}, "all methods": {"on_each_member's_sign": {"agree": 1, "disagree": 1}, "on_each_pair's_order": {"agree": 1, "disagree": 0}}, "HSE06-D3(BJ) against r²SCAN+rVV10": {"on_each_member's_sign": {"agree": 2, "disagree": 0}, "on_each_pair's_order": {"agree": 1, "disagree": 0}, "mean_difference": -0.105, "mean_absolute_difference_as_percent_of_the_mean_size": 63.6, "mean_absolute_difference_in_changes_between_members_as_percent_of_their_mean_size": 33.3}, "rev-vdW-DF2 against r²SCAN+rVV10": {"on_each_member's_sign": {"agree": 2, "disagree": 0}, "on_each_pair's_order": {"agree": 1, "disagree": 0}, "mean_difference": 0.135, "mean_absolute_difference_as_percent_of_the_mean_size": 81.8, "mean_absolute_difference_in_changes_between_members_as_percent_of_their_mean_size": 3.0}, "RPBE against r²SCAN+rVV10": {"on_each_member's_sign": {"agree": 1, "disagree": 1}, "on_each_pair's_order": {"agree": 1, "disagree": 0}, "mean_difference": -0.19, "mean_absolute_difference_as_percent_of_the_mean_size": 115.2, "mean_absolute_difference_in_changes_between_members_as_percent_of_their_mean_size": 24.2}}}]}